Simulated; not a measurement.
{"molecule": "TiCl(OMe)", "what": "The cross section and rate for the ionisation of chloro(methoxo)titanium by electrons, with its polarisability, in the gas", "formula": "CH3ClOTi", "ligands": {"OMe": "methoxo"}, "about": "Each species is calculated as one molecule in vacuum, in its lowest form found. Molecules are chosen to fill series, and some have never been made.", "series": ["The ions of MCl(OMe), in the gas", "The ions of Ti(OMe)X, in the gas", "The ions of TiClX, in the gas", "The ions of TiClₙ(OMe), in the gas", "The ions of TiCl₂₋ₙ(OMe)ₙ, in the gas", "The ions of TiCl(OMe)ₙ, in the gas"], "method": {"structure": "The lowest form found of the neutral, a triplet, from starts that the learned potential OrbMol-v2 proposed. It was relaxed in ωB97X-D3(BJ), in PySCF.", "cross_section": "The binary-encounter-Bethe (BEB) model of Kim and Rudd (Phys. Rev. A 50, 3954), a formula with no fitted constant, on the binding and kinetic energies of Hartree–Fock orbitals from PySCF 2.15.1. Those are in def2-TZVP. The level with the largest share (99%) of the orbital that ωB97X-D3(BJ)'s ion lacks is moved to ωB97M-V's vertical ionisation energy, as is any that lies above that, and the others keep Hartree–Fock's energies, which are often too deep. The rates depend strongly on those levels, so they're rougher than the peak. It's the total over all the ions that a collision gives, but leaves out excitation followed by autoionisation. Orbitals of like energies are listed together. Atoms beyond Ne have that basis uncontracted, and SBKJC core potentials, after Huo and Kim (Chem. Phys. Lett. 319, 576). Ionisation from those cores is left out.", "on_G₀W₀'s_levels": "The same sum, on ωB97X-D3(BJ)'s orbitals in that basis, with their binding energies from PySCF's G₀W₀ (density-fitted, by analytic continuation), and with no level moved. Each estimates a band of the photoelectron spectrum, without spin–orbit coupling, though beyond about 20 eV a real band often breaks up into satellites. Levels that DFT puts deeper than 40 eV only keep DFT's energies, and are marked so. A level's make-up is Löwdin's, in the free atoms' orbitals. Each spin has levels of its own, which only roughly stand for the ion's multiplets.", "dipole_and_polarisability": "ωB97M-V without its VV10 term, in PySCF, with all electrons in x2c-TZVPPall and diffuse functions. The polarisability is the electronic part alone, from the dipole in small static fields."}, "checks_against_measurements": ["On 1 measured peak cross section of a transition metal's compound, BEB on Hartree–Fock's levels is off by 0.30 Å² (2.0%), but that is too few to judge. BEB on G₀W₀'s levels is off by 9.7%.", "The rates, and the cross sections away from the peak, aren't checked.", "On 23 measured first photoelectron bands of transition metals' compounds (mostly closed shells), G₀W₀ is off by a mean of 0.25 eV (2.6%) and at most 0.7 eV, which passes the limit of 5% that was set beforehand. Their deeper levels aren't checked.", "On 16 measured polarisabilities (of hydrides, halides, three metallocenes and OsO4), ωB97M-V is off by a mean of 0.31 Å³ (3.6%), which passes the limit of 6% that was set beforehand, as do its trends. It had no case like this one, so this counts as unchecked."], "vertical_ionisation_energy_eV": {"ωB97M-V": 7.4, "PBE0-D3(BJ)": 7.4, "r²SCAN-D4": 7.34, "B2GP-PLYP-D3(BJ)": 7.36, "CCSD(T)": 7.41}, "Hartree–Fock_orbitals_[binding_eV,kinetic_eV,electrons]": [[8.7, 56.2, 1, "moved to the ionisation energy"], [11.7, 30.5, 2], [11.9, 26.5, 2], [12.2, 44.7, 4], [12.4, 104.3, 1], [12.8, 26.8, 1], [12.8, 29.9, 1], [16.7, 33.9, 3], [16.8, 37.1, 1], [16.9, 52.9, 2], [24.7, 44.3, 2], [28.1, 15.5, 2], [35.5, 71.8, 2], [48.0, 65.0, 3], [51.6, 65.1, 3], [78.3, 36.9, 1], [81.4, 37.0, 1], [306.7, 436.0, 2], [558.8, 794.4, 2]], "BEB_cross_section_Å²": {"8 eV": 0.0526, "10 eV": 0.239, "12 eV": 0.44, "15 eV": 1.83, "20 eV": 4.23, "30 eV": 7.58, "50 eV": 10.3, "70 eV": 11.0, "100 eV": 10.9, "200 eV": 8.8, "500 eV": 5.27, "1000 eV": 3.22}, "its_peak": {"eV": 77, "Å²": 11.1}, "BEB_rate_coefficient_for_Maxwellian_electrons_m³_per_s": {"kT = 2 eV": {"value": 3.8e-16, "with_the_methods'_highest_and_lowest_ionisation_energies": [3.8e-16, 3.9e-16]}, "kT = 3 eV": {"value": 2.6e-15, "with_the_methods'_highest_and_lowest_ionisation_energies": [2.6e-15, 2.6e-15]}, "kT = 5 eV": {"value": 1.6e-14, "with_the_methods'_highest_and_lowest_ionisation_energies": [1.6e-14, 1.6e-14]}, "kT = 10 eV": {"value": 7.8e-14, "with_the_methods'_highest_and_lowest_ionisation_energies": [7.8e-14, 7.8e-14]}}, "on_G₀W₀'s_levels": {"G₀W₀_levels_[binding_eV,kinetic_eV,electrons,make-up]": [[7.4, 57.6, 1, "52% Ti 3d, 42% Ti 4s"], [8.8, 104.2, 1, "94% Ti 3d"], [11.1, 39.0, 4, "48% Cl 3p, 37% O 2p"], [11.4, 38.2, 4, "46% Cl 3p, 28% O 2p"], [12.0, 29.1, 2, "88% Cl 3p"], [15.7, 56.0, 2, "53% O 2p, 21% C 2p"], [15.8, 33.3, 4, "48% C 2p, 24% H 1s"], [22.2, 46.5, 2, "36% C 2s, 31% H 1s"], [23.6, 15.8, 2, "91% Cl 3s"], [30.5, 72.0, 2, "64% O 2s"], [42.8, 64.5, 3, "99% Ti 3p", "DFT's"], [44.6, 64.8, 3, "99% Ti 3p", "DFT's"], [68.1, 36.6, 1, "99% Ti 3s", "DFT's"], [69.7, 36.8, 1, "99% Ti 3s", "DFT's"], [280.8, 435.6, 2, "99% C 1s", "DFT's"], [522.9, 793.8, 2, "100% O 1s", "DFT's"]], "BEB_cross_section_Å²": {"8 eV": 0.0487, "10 eV": 0.276, "12 eV": 0.794, "15 eV": 2.46, "20 eV": 5.19, "30 eV": 8.86, "50 eV": 11.8, "70 eV": 12.5, "100 eV": 12.2, "200 eV": 9.85, "500 eV": 5.86, "1000 eV": 3.57}, "its_peak": {"eV": 76, "Å²": 12.5}, "BEB_rate_coefficient_for_Maxwellian_electrons_m³_per_s": {"kT = 2 eV": 5e-16, "kT = 3 eV": 3.4e-15, "kT = 5 eV": 2e-14, "kT = 10 eV": 9.3e-14}, "agreement": "Its first level, at 7.43 eV, is within 1% of ωB97M-V's vertical ionisation energy. Its peak is 13% above that on Hartree–Fock's levels, and its rate at kT = 3 eV is 31% above theirs."}, "in_ωB97M-V": {"dipole_moment_D": 3.41, "mean_polarisability_Å³": 11.2}, "atoms_in_ωB97X-D3(BJ)_Å": "Ti 0.000 0.000 0.000; Cl 1.028 -1.726 -1.060; C -1.381 2.224 1.840; O -0.785 1.276 1.000; H -1.511 1.813 2.846; H -0.755 3.120 1.906; H -2.363 2.512 1.450", "run_times": ["ωB97X-D3(BJ) relaxations of a neutral species, with its vibrations, and its single points in four functionals and with spin–orbit coupling, and its ions at that structure, its Hartree–Fock orbitals and its dipole in small fields, in PySCF (7 atoms): 1,457 s on 4 vCPUs (AMD EPYC).", "ωB97X-D3(BJ) single points of a neutral and its cation, with the neutral's Hartree–Fock orbitals and G0W0 levels, in PySCF (7 atoms): 99 s on 4 vCPUs (Intel Xeon)."]}